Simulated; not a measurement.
{"formula": "GaAl3P4", "space_group": "P-43m", "property": "point defect", "of": {"defect": "P on Al's site"}, "method": {"name": "HSE06 supercell at one k-point, with the atoms relaxed from where r²SCAN left them after a search in PBEsol, and corrected for its size, with r²SCAN's changes of energy in a larger supercell of 96 atoms", "program": "VASP 6.6.1, with our DFT code for the band gap and the permittivities, and pydefect 0.10.1 for the correction", "known_error": "This sort of defect wasn't checked systematically, but donors' levels deeper than 0.1 eV were 0.3 eV from measured ones on average, and anion vacancies' 0.5 eV; those tests had no larger supercell and no relaxation in the hybrid."}, "notes": ["Only the nearest neighbours are listed, so longer bonds may be left out.", "The remaining notes are on the crystal's structure and ground state.", "The gap in r²SCAN is typically 20 to 30% too narrow, by our tests."], "caution": "Some of these results are doubtful; see the notes after them.", "values": {"host_band_gap_eV": 2.31, "stable_charges": [2, 1, 0], "transition_levels": [{"charges": "+2/+1", "above_valence_band_eV": 1.36, "below_conduction_band_eV": 0.96}, {"charges": "+1/0", "above_valence_band_eV": 1.51, "below_conduction_band_eV": 0.8}], "capture_of_a_carrier": {"charge_before": 1, "captures": "hole", "zero_phonon_line_eV": 1.36, "relaxation_energy_eV": 0.27, "mean_phonon_energy_meV": 41, "huang_rhys_factor": 6.7, "classical_barrier_to_nonradiative_capture_eV": 1.06, "emission_peak_if_radiative_eV": 1.08, "emission_width_at_300_K_eV": 0.31}}, "structure": {"cell": {"a": 5.474}, "sites": [["Ga", "1a", 0, 0, 0], ["Al", "3c", 0, 0.5, 0.5], ["P", "4e", 0.2502, 0.2502, 0.2502]], "relaxed_in": "r²SCAN", "starting_structure": "an ordered model of a disordered alloy, made by putting other elements into a structure from the Materials Project or the Crystallography Open Database and relaxing it with the learned potential PET-OMat"}, "ground_state": {"method": "r²SCAN", "program": "our DFT code", "energy_above_hull_meV_per_atom": 3, "magnetic_order": "none"}, "notes_on_the_results": {"notes": ["Charges from +2 to −2 were calculated, in a supercell of 48 atoms whose images lie 9.5 Å apart. There, at one mean-value k-point, away from Γ, VASP relaxed 18 defect structures with PBEsol, and then, with r²SCAN, the best at each charge that the defect held. A relaxation stops, often at its first step in the second functional, once it is predicted to gain under 4 meV more in the first or 8 meV in the second, and that gain is counted. One that runs out of steps may have up to 50 meV left. The size correction (after Kumagai and Oba) uses a static permittivity of 10.0.", "VASP then relaxed the perfect cell and five of the defect's structures in HSE06, on the same lattice. The perfect cell's atoms hardly moved. The valence-band top is the perfect cell's highest level, moved by r²SCAN's step from its k-point to the true top, and the gap of 2.3 eV is HSE06's by our DFT code.", "With r²SCAN, VASP also relaxed the states that are stable or nearly so in a larger supercell, of 96 atoms whose images lie 13.4 Å apart, and corrected them likewise. That changed their energies by +0.05 eV at +2, 0.00 eV at +1, −0.01 eV at 0 and 0.00 eV at −1. HSE06 wasn't run in that cell, and its energies at those charges are given the same changes.", "As the Fermi level rises through the gap, the defect's charge goes from +2 to +1, then 0. (+2/+1) lies 1.36 eV above the valence-band top and 0.96 eV below the conduction-band bottom. (+1/0) lies 1.51 eV above the valence-band top and 0.80 eV below the conduction-band bottom. No negative state was found to be stable in the gap (though the crossing (0/−1) lies only 0.02 eV inside the conduction band).", "Counting from the valence-band top, the study from r²SCAN's energies, in the same gap, has (+2/+1) at 1.26 eV; (+1/0) at 1.59 eV; (0/−1) at 2.22 eV.", "At a charge of +2, it has 4 P at 2.24 Å, where Al had 4 P at 2.37 Å. At a charge of +1, with one unpaired electron and 83% of the atoms' spin on five P, it has 4 P at 2.32 Å, where Al had 4 P at 2.37 Å. At a charge of 0, it has 3 P at 2.22 Å, where Al had 4 P at 2.37 Å, and lies 1.2 Å off the site.", "The defect's own relaxation in HSE06 gained 0.01 eV at +2, 0.00 eV at +1, 0.02 eV at 0, 0.01 eV at −1 and 0.01 eV at −2.", "At a charge of +1 the defect can capture a hole from the valence-band top, which frees 1.36 eV. The atoms then move, by 1.2 amu^½ Å in mass-weighted distance, and give 0.27 eV to phonons, so the emission peaks at 1.08 eV. Of that relaxation, 0.07 eV is the correction for the cell's size, mostly for the ions' polarisation beyond it. The motion and its forces are only those within the cell. By the forces that set off that motion, the phonons' mean energy is 41 meV, and so the Huang–Rhys factor is 6.7. That makes the band 0.25 eV wide at half its height in the cold, and 0.31 eV at 300 K. The two states' parabolas cross 1.1 eV up, which is the classical barrier to capture without light. Any error in HSE06's gap passes into these energies. Stiff modes rule the phonons' mean energy, so the Huang–Rhys factor is a lower bound. In our one test, HSE06 put the emission of C in GaN 0.6 eV too low.", "The charge +1 is stable by only 0.07 eV, which is within this method's error, so it may not be stable at all."]}, "run_times": {"this_property": ["Our DFT code, r²SCAN single point (8 atoms, 54 k-points): 3 s on 4 vCPUs (AMD EPYC 9R45).", "Our DFT code, HSE06 single point with band energies (8 atoms, 54 k-points, bands at 1 k-point): 11 s on 16 vCPUs (AMD EPYC).", "Our DFT code, r²SCAN single point with band energies (8 atoms, 108 k-points, bands at 4 k-points): 4 s on 4 vCPUs (AMD EPYC).", "Our DFT code, r²SCAN DFPT Γ-point phonons, permittivity and Born charges with their ground state (8 atoms, 5×5×5 k-mesh, 5×5×5 k-mesh for the density and further k-points of its own for the field's response): 39 s on 4 vCPUs (Intel Xeon 6975P-C).", "pydefect, finite-size charge corrections, 26 runs: 2 s each on 4 vCPUs, summing to 52 s.", "Its runs, timed or not, include those on the perfect crystal, and the semilocal search for the defect's structures."]}}